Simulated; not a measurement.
{"formula": "Rb2SrCeO4", "space_group": "P2/m", "property": "Bader charges", "method": {"name": "r²SCAN, with Bader's analysis of the density", "program": "our DFT code", "known_error": "In our tests on over 100 crystals, our DFT code's and VASP's mean charges of an element differed by 0.01 e in the median, and by about 0.3 e at most, in perchlorates, where our DFT code's match a calculation with all the electrons."}, "notes": ["A Bader charge is not an oxidation state: in a salt it's usually smaller, and in an alloy it also counts how the atoms share the space.", "Our own script averages the atoms' charges, and gives any maximum of the density on a bond between two like atoms of a non-metal or metalloid to those atoms.", "The remaining notes are on the crystal's structure and ground state.", "The gap in r²SCAN is typically 20 to 30% too narrow, by our tests."], "values": {"mean_charges_e": {"Rb": 0.81, "Sr": 1.56, "Ce": 2.26, "O": -1.36}, "mean_basin_volumes_Å3": {"Rb": 24.8, "Sr": 17.1, "Ce": 16.6, "O": 16.7}}, "structure": {"cell": {"a": 6.315, "b": 3.662, "c": 6.833, "beta": 108.12}, "sites": [["Rb", "1a", 0, 0, 0], ["Rb", "1e", 0.5, 0.5, 0], ["Sr", "1f", 0, 0.5, 0.5], ["Ce", "1g", 0.5, 0, 0.5], ["O", "2m", 0.2646, 0, 0.6787], ["O", "2n", 0.2931, 0.5, 0.3172]], "relaxed_in": "r²SCAN", "starting_structure": "a calculated one from the Alexandria database"}, "ground_state": {"method": "r²SCAN", "program": "our DFT code", "energy_above_hull_meV_per_atom": 0, "magnetic_order": "none"}, "run_times": {"this_property": ["Our DFT code, r²SCAN single point with Bader charges (8 atoms, 250 k-points): 40 s on 4 vCPUs (Intel Xeon)."]}}